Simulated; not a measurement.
{"formula": "MnPd6Zn5", "space_group": "Cmmm", "property": "magnetic ground state among collinear orders", "method": {"name": "r²SCAN", "program": "dft", "known_error": "On metals of V to Ni other than oxides and halides in our tests, it told rightly whether a magnet has a net moment or is an antiferromagnet in 82 of 96, made strong magnets' net moments 14% too large on average, and gave moments to 13 of 22 that have no magnetic order. Its competing phases and elements may have used any of our builds. Put on one zero, their energies agreed within 0.13 meV per atom in nine of ten, but about one magnetic run in fifty ended in another state."}, "notes": ["The moments are spins alone, and a site's is that within a sphere whose radius is about 0.4 of its atom's shortest bond.", "A label such as Pd1 counts that element's sites, in the structure's order.", "Plain r²SCAN's moments in the antiferromagnetic metals that we tested were about right where the measured ones are large, but 1 to 2 μB too high where those are about 2 μB or less. Plain r²SCAN also gives moments, small or large, to many metals that have no magnetic order."], "caution": "Some of these results are doubtful; see the notes after them.", "structure": {"cell": {"a": 4.09, "b": 12.263, "c": 6.742}, "sites": [["Mn", "2a", 0, 0, 0], ["Pd", "4l", 0, 0.5, 0.255], ["Pd", "8n", 0, 0.168, 0.2521], ["Zn", "2d", 0, 0, 0.5], ["Zn", "4i", 0, 0.3347, 0], ["Zn", "4j", 0, 0.3341, 0.5]], "relaxed_in": "r²SCAN", "starting_structure": "a calculated one from the Alexandria database"}, "values": {"magnetic_order": "antiferromagnetic", "kind_of_order_is_decided_in_this_method": true, "net_moment_μB_per_formula_unit": 0.0, "site_moments_μB": {"Mn": [4.13, -4.13], "Pd1": [0.1, -0.1], "Pd2": [0.04, -0.04]}, "list_of_orders": [{"order": "the ground state's order (spins opposed in none of the Mn–Mn pairs at 4.08 Å, none at 6.46 Å and all at 6.77 Å)", "energy_meV_per_magnetic_atom": -33}, {"order": "spins opposed in none of the Mn–Mn pairs at 4.08 Å, all at 6.46 Å and none at 6.77 Å", "energy_meV_per_magnetic_atom": -9.8}, {"order": "parallel spins", "energy_meV_per_magnetic_atom": 0}, {"order": "spins opposed in all of the Mn–Mn pairs at 4.08 Å, half at 6.46 Å and none at 6.77 Å", "energy_meV_per_magnetic_atom": 3.8}]}, "ground_state": {"method": "r²SCAN", "program": "dft", "energy_above_hull_meV_per_atom": 7}, "notes_on_the_results": {"notes": ["By their coarse meshes of k-points, the list's energies can be several meV off.", "Spins are parallel out to 6.46 Å, and opposed in all of the Mn–Mn pairs at 6.74 Å and in all at 7.89 Å. The spins form alternating (001) layers, 6.7 Å apart.", "This is the lowest state found from six collinear starts. The list's distances and energies, per Mn, are from rougher runs with fewer k-points, on the structure relaxed from parallel spins. With the two compared states relaxed and with the full k-points, this state lies 35 meV per Mn below parallel spins. The list leaves out further states, from +7.9 up."]}}